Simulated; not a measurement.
{"material": "amorphous Al₆₈Ti₂₅Hf₇ oxide", "family": "optical oxide films and glasses", "design": {"base": "Al", "second": "Ti", "second_percent": 25, "third": "Hf", "third_percent": 7, "fourth": null, "fourth_percent": 0}, "nominal_atomic_percent": {"Al": 25.56, "Hf": 2.63, "O": 62.41, "Ti": 9.4}, "method": "One cell of this glass, which learned potentials quenched from the melt and DFT then relaxed. One cell's values scatter about the glass's. Springs kept the hot anions from pairing. So fast a quench leaves more disorder than a real glass has, and the composition may really crystallise or unmix. VASP then calculated the cells in r²SCAN+rVV10 at one k-point, without spin. A cell counts as relaxed if no force is over 0.15 eV/Å. A learned potential proposes how the ions follow a strain or a field, and directions in which it slides are pinned. That can leave one cell's modulus a fifth too high. The moduli are Voigt's averages, an upper bound. Neighbours are counted within 1.32 times the cation's usual distance to its three nearest anions, and their means are over the cations. The mean bond length averages each kind of bond's median. The formation energy is from the elements' crystals and molecules, whose runs had their own cutoff and k-meshes, with no correction. The electrons' responses are plain r²SCAN's. The spectrum is of independent electrons on a finer mesh, with the empty bands raised by HSE06's shift. Tauc's line is fitted where α is 30,000 to 200,000 per cm, and no gap is given where it ends well below the cells' lowest transitions. The index is at 633 nm, from ε∞ in a finite field, with that spectrum's dispersion.", "check_against_measurements": {"summary": "Against measurements on dense films and bulk glasses of oxides and oxynitrides, this method's mean error, and its root-mean-square error in a change, were: density 1% low and 5% (45 cases); Young's modulus 18% low and 21% (29 cases); index 1% high and 3% (34 cases); dielectric constant κ 3% low and 37% (76 cases); Tauc gap 13% low and 23% (31 cases, and 1 with no value). Over amorphous materials of all sorts, they were 1% high and 2% for 50 bond lengths, and 1% high and 13% for 53 coordination numbers. No formation energy or thermal conductivity was compared.", "properties": {"density": {"bar": "met", "least_change_taken_as_resolved": "12%"}, "Young's modulus": {"bar": "missed, with an error in a change of 21% (23% among films), against a bar of 11% and 64% for predicting no change", "least_change_taken_as_resolved": "26%"}, "refractive index": {"bar": "missed, with an error in a change of 4.1% among films, against a bar of 3.5% and 19% for predicting no change", "least_change_taken_as_resolved": "7%"}, "dielectric constant κ": {"bar": "missed, with an error in a change of 37% (45% among films), against a bar of 15% and 90% for predicting no change", "least_change_taken_as_resolved": "57%"}, "Tauc gap": {"bar": "missed, with an error in a change of 23%, against a bar of 9% and 39% for predicting no change", "least_change_taken_as_resolved": "26%"}, "mean bond length": {"bar": "missed, with an error in a change of 2.7% among films, against a bar of 2% and 22% for predicting no change", "least_change_taken_as_resolved": "4%"}, "mean coordination number": {"bar": "missed, with an error in a change of 13% (15% among films), against a bar of 10% and 69% for predicting no change", "least_change_taken_as_resolved": "17%"}}}, "atoms_in_the_cell": {"Al": 26, "Hf": 3, "O": 63, "Ti": 9}, "density_g_per_cm3": 4.145, "youngs_modulus_gpa": 160.311, "mean_coordination": 5.158, "mean_bond_length_angstrom": 1.887, "formation_energy_ev_per_atom": -3.267, "static_dielectric_constant": 17.173, "refractive_index": 1.946, "tauc_gap_ev": 4.083, "bulk_modulus_gpa": 136.507, "shear_modulus_gpa": 61.456, "electronic_dielectric_constant": 3.66, "hse06_gap_between_levels_at_gamma_ev": 4.085, "failures": [], "structure_from_the_learned_potential": {"cubic_cell_side_angstrom": 10.235, "positions_angstrom": {"Al": [[6.935, 7.511, 6.974], [7.513, 7.584, 10.118], [9.165, 5.471, 3.191], [0.71, 1.1, 9.618], [2.648, 1.876, 4.175], [6.157, 4.92, 5.046], [3.582, 0.587, 0.235], [1.409, 2.588, 6.609], [6.983, 3.051, 0.363], [7.746, 3.094, 3.021], [4.958, 2.063, 2.381], [4.192, 4.125, 7.135], [4.185, 8.718, 8.589], [5.656, 1.852, 5.217], [1.352, 5.538, 8.58], [2.614, 7.767, 3.741], [3.808, 4.892, 2.872], [0.374, 7.076, 0.774], [6.884, 4.988, 8.103], [3.068, 7.138, 0.93], [10.019, 3.298, 4.488], [0.692, 9.922, 5.387], [8.435, 1.234, 5.7], [9.701, 8.627, 8.381], [3.829, 1.242, 7.865], [6.717, 5.87, 2.44]], "Hf": [[7.82, 8.714, 4.255], [6.812, 0.202, 8.272], [3.717, 3.925, 10.085]], "O": [[1.593, 7.981, 1.774], [4.206, 0.898, 4.645], [7.784, 3.801, 9.172], [2.524, 5.945, 3.504], [9.871, 2.712, 6.198], [1.355, 6.993, 5.542], [8.062, 8.883, 7.7], [7.157, 1.46, 9.72], [8.521, 7.267, 5.826], [6.299, 5.848, 6.538], [3.305, 9.808, 7.257], [8.122, 6.966, 3.121], [8.587, 4.783, 7.142], [1.623, 3.358, 4.696], [7.633, 4.695, 4.032], [6.628, 9.345, 2.784], [7.693, 1.884, 1.688], [4.72, 0.153, 9.166], [3.604, 5.182, 5.837], [5.305, 4.182, 8.557], [6.822, 0.399, 5.25], [1.349, 9.056, 3.967], [4.081, 8.318, 0.071], [5.362, 1.068, 6.957], [5.593, 8.671, 7.522], [6.38, 7.107, 1.193], [0.708, 9.259, 7.067], [1.625, 1.116, 5.527], [1.699, 1.171, 2.845], [4.523, 0.46, 1.697], [3.195, 2.619, 6.909], [8.1, 1.595, 7.405], [10.056, 5.727, 1.675], [5.551, 3.492, 5.896], [5.249, 2.942, 0.853], [7.084, 6.665, 8.696], [3.212, 1.999, 9.445], [9.646, 10.155, 9.392], [1.956, 3.668, 0.948], [1.069, 4.713, 6.899], [9.515, 9.9, 2.004], [3.12, 7.378, 8.017], [0.747, 2.109, 8.21], [7.299, 4.399, 1.6], [7.065, 9.314, 0.04], [6.205, 8.204, 5.272], [9.234, 9.983, 5.09], [3.524, 8.353, 5.243], [0.271, 6.944, 7.892], [10.09, 5.172, 4.68], [8.612, 2.208, 4.287], [6.14, 2.45, 3.577], [0.082, 4.438, 9.349], [9.887, 2.086, 0.416], [1.741, 6.507, 10.07], [1.868, 0.105, 0.347], [3.881, 5.511, 1.195], [2.951, 4.747, 8.486], [3.656, 3.096, 3.101], [5.335, 5.502, 3.535], [9.29, 7.702, 10.054], [9.625, 3.667, 2.732], [3.995, 7.977, 2.539]], "Ti": [[8.395, 0.529, 0.686], [2.223, 8.145, 6.756], [9.258, 3.216, 8.06], [1.07, 9.894, 2.195], [1.973, 5.217, 5.227], [5.395, 8.799, 1.651], [4.902, 9.548, 5.769], [9.722, 6.054, 6.387], [0.236, 3.85, 0.929]]}}, "structure_relaxed_by_dft": {"cubic_cell_side_angstrom": 10.234, "positions_angstrom": {"Al": [[6.944, 7.512, 6.968], [7.522, 7.58, 10.118], [9.16, 5.471, 3.192], [0.719, 1.097, 9.62], [2.647, 1.876, 4.188], [6.15, 4.934, 5.044], [3.58, 0.532, 0.227], [1.409, 2.606, 6.621], [6.985, 3.048, 0.37], [7.734, 3.102, 3.027], [4.942, 2.065, 2.377], [4.183, 4.136, 7.14], [4.192, 8.719, 8.566], [5.662, 1.869, 5.214], [1.328, 5.53, 8.587], [2.643, 7.789, 3.672], [3.798, 4.895, 2.869], [0.38, 7.084, 0.789], [6.88, 4.984, 8.095], [3.08, 7.141, 0.909], [10.016, 3.291, 4.482], [0.697, 9.927, 5.398], [8.448, 1.244, 5.707], [9.708, 8.611, 8.376], [3.838, 1.244, 7.861], [6.71, 5.872, 2.435]], "Hf": [[7.843, 8.718, 4.243], [6.816, 0.194, 8.276], [3.707, 3.907, 10.085]], "O": [[1.612, 7.976, 1.799], [4.209, 0.912, 4.641], [7.778, 3.796, 9.173], [2.53, 5.964, 3.522], [9.866, 2.694, 6.189], [1.32, 6.962, 5.605], [8.067, 8.879, 7.696], [7.177, 1.451, 9.737], [8.523, 7.268, 5.812], [6.297, 5.859, 6.534], [3.323, 9.812, 7.249], [8.121, 6.974, 3.114], [8.564, 4.752, 7.124], [1.623, 3.357, 4.708], [7.623, 4.707, 4.029], [6.63, 9.352, 2.784], [7.7, 1.894, 1.7], [4.743, 0.161, 9.153], [3.596, 5.196, 5.849], [5.302, 4.18, 8.554], [6.819, 0.403, 5.249], [1.357, 9.04, 3.989], [4.052, 8.352, 0.049], [5.37, 1.071, 6.949], [5.602, 8.67, 7.504], [6.372, 7.1, 1.181], [0.728, 9.204, 7.057], [1.639, 1.114, 5.55], [1.668, 1.167, 2.876], [4.521, 0.464, 1.694], [3.199, 2.625, 6.922], [8.088, 1.601, 7.408], [10.069, 5.728, 1.685], [5.547, 3.503, 5.895], [5.249, 2.943, 0.85], [7.099, 6.657, 8.693], [3.196, 1.968, 9.455], [9.658, 10.149, 9.379], [1.941, 3.674, 0.962], [1.054, 4.684, 6.913], [9.494, 9.878, 2.033], [3.133, 7.376, 7.985], [0.732, 2.122, 8.221], [7.3, 4.405, 1.596], [7.045, 9.302, 0.035], [6.223, 8.213, 5.26], [9.24, 9.986, 5.101], [3.548, 8.357, 5.199], [0.183, 6.894, 7.931], [10.089, 5.163, 4.681], [8.594, 2.213, 4.29], [6.128, 2.457, 3.569], [0.067, 4.431, 9.363], [9.889, 2.064, 0.435], [1.733, 6.53, 10.057], [1.851, 0.091, 0.371], [3.86, 5.506, 1.187], [2.938, 4.744, 8.501], [3.643, 3.102, 3.098], [5.325, 5.503, 3.532], [9.293, 7.721, 10.082], [9.614, 3.661, 2.733], [4.024, 7.972, 2.496]], "Ti": [[8.42, 0.562, 0.684], [2.29, 8.157, 6.698], [9.243, 3.214, 8.057], [1.054, 9.895, 2.211], [1.964, 5.226, 5.228], [5.437, 8.812, 1.619], [4.942, 9.561, 5.746], [9.711, 6.052, 6.388], [0.223, 3.859, 0.935]]}}, "run_times": ["melt and quench on the learned potential PET-MAD-S 1.6 (with VASP's single points, to correct its pressure), 6 runs (101 to 104 atoms): 6,626 to 7,128 s each on 4 vCPUs (AMD EPYC).", "r²SCAN+rVV10 relaxation in VASP, 6 runs (101 to 104 atoms): 387 to 1,694 s each on 16 vCPUs (AMD EPYC).", "r²SCAN response to a field in VASP, 4 runs (101 to 104 atoms): 591 to 1,176 s each on 16 vCPUs (AMD EPYC, Intel Xeon).", "r²SCAN+rVV10 force constants in VASP, 4 runs (101 to 104 atoms): 443 to 758 s each on 16 vCPUs (AMD EPYC, Intel Xeon).", "r²SCAN+rVV10 elastic constants in VASP, 6 runs (101 to 104 atoms): 734 to 1,424 s each on 16 vCPUs (AMD EPYC, Intel Xeon).", "HSE06 levels in VASP, 4 runs (101 to 104 atoms): 191 to 218 s each on 16 vCPUs (AMD EPYC).", "r²SCAN optical spectrum in VASP, 4 runs (101 to 104 atoms): 440 to 710 s each on 16 vCPUs (AMD EPYC, Intel Xeon)."]}